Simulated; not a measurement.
{"guest": "Zr", "face": "tetragonal MoSi₂(110)", "about": "Zr in place of Si, from the face inwards. That bears on whether it gathers at the face of a growing film of MoSi2, or is buried in it. The face was cut from the crystal with a = 3.22, c = 7.87 Å, with Mo and Si outermost.", "method": "Plane-wave PAW DFT in VASP 6.6.1, with its usual datasets at 450 eV. rev-vdW-DF2 made the structures, from the proposals of the learned potential PET-MAD. RPBE, BEEF-vdW and r²SCAN+rVV10 are single points on those, with all lengths scaled to each one's own lattice. The face is an ideal one, in a small cell with no other defect, and energies are electronic unless they say otherwise. The slab is Mo18Si36, 11.4 Å thick with its lowest 18 atoms held, in a cell of 0.54 nm² by 24.9 Å. Its k-mesh is 3×3 for structures and 5×5 for energies, which are extrapolated from a Gaussian smearing of 0.2 eV, and have a dipole correction. The slab's runs have no spin, and each state was tested for a magnet from one start in rev-vdW-DF2. Against rev-vdW-DF2's, lengths are +0.5% in RPBE, +0.0% in BEEF-vdW, -0.5% in r²SCAN+rVV10. The guest is counted from solid Zr, and the atom that it replaces from solid Si, which needn't be in equilibrium with this compound.", "search": "One Si atom was replaced in each of 3 of its planes. At each site, PET-MAD relaxed 32 starts up to 1.5 Å off the site, and DFT the lowest one or two that stayed within 2.4 Å of it and left the other atoms on theirs. Any structure in which whole planes of the film had slid was set aside, even if lower, since these values are for the unfaulted film. The guest may be lower between the atoms, on top of the face, or where a neighbour has filled the site, none of which is sought here, and nor is any barrier.", "known_errors": ["Our check against measurements, mostly quoted ones, had only lone atoms in pure metals, with no halogen and only two on a lattice site. It added the interstitials' zero-point energies. For the deepest H's energy against the enthalpy of solution in the bulk, in 14 cases (H), rev-vdW-DF2 was off by a mean 0.11 eV (24% of their mean size), and by 21% in the changes between them, which met our mark. The first figure is 42% in RPBE, 52% in BEEF-vdW and 23% in r²SCAN+rVV10. For the face's state against the deepest, beside the enthalpy of segregation, in 15 cases (C, S, Si and H), rev-vdW-DF2 was off by a mean 0.29 eV (23% of their mean size), and by 56% in the changes between them, which missed our mark. The first figure is 25% in RPBE, 25% in BEEF-vdW and 30% in r²SCAN+rVV10. Those on a lattice site were off by 0.70 eV (50%) and 0.75 eV (79%), against measurements that we had marked beforehand as weak.", "In random samples, the differences between a case's states and tops moved by a mean 0.01 eV (1% of their mean size) and at most 0.10 eV, in 174 cases, with two more k-points each way in rev-vdW-DF2. Lone atoms' formation energies then moved by a mean 0.01 eV (1% of their mean size) and at most 0.14 eV, in 171 cases. The Bader charges' grid wasn't tested.", "Our DFT code, a second code with its own datasets, differed on the energies between states and tops by a mean 0.02 eV (1% of their mean size) and at most 0.14 eV, in 122 cases, and in r²SCAN+rVV10 by a mean 0.02 eV (1% of their mean size) and at most 0.15 eV, in 122 cases. It didn't repeat the formation energies.", "On lattice sites, a larger slab moved those differences in rev-vdW-DF2 by a mean 0.11 eV (13% of their mean size) and at most 0.53 eV, in 18 cases, and the formation energies by a mean 0.09 eV (5% of their mean size) and at most 0.59 eV, in 20 cases.", "Between the atoms, a larger slab moved those differences in rev-vdW-DF2 by a mean 0.08 eV (4% of their mean size) and at most 0.37 eV, in 9 cases, and the formation energies by a mean 0.05 eV (4% of their mean size) and at most 0.20 eV, in 9 cases.", "With three times the starts, on the same potential, 1 of 119 states and 1 of 15 tops were new or over 0.05 eV lower."], "sites": [{"site_under_the_outermost_atoms_Å": 0.0, "the_guest_lies": "in the site", "formation_energy_eV": {"rev-vdW-DF2": -0.12, "RPBE": -0.09, "BEEF-vdW": -0.09, "r²SCAN+rVV10": -0.06, "range": "0.06 eV, of values near zero", "signs": "agree"}, "energy_over_that_at_4.5_Å_eV": {"rev-vdW-DF2": -1.92, "RPBE": -1.99, "BEEF-vdW": -2.02, "r²SCAN+rVV10": -2.05, "range": "0.13 eV, 7% of their mean size", "signs": "agree"}, "in_rev-vdW-DF2": {"move_off_the_site_Å": 0.71, "height_over_the_clean_face's_outermost_atoms_Å": 0.71, "nearest_neighbours_Å": {"Si": [2.67, 2.71, 2.71, 3.13], "Mo": [2.8, 2.82, 2.82, 3.27]}, "bader_charge_e": 1.15, "largest_move_of_a_film_atom_Å": 0.1, "it_and_its_neighbours_Å": "Zr 0.00 0.00 0.71; Si 1.30 -2.25 0.07; Si 1.29 2.28 -0.01; Si -2.62 0.02 -0.01; Mo -1.33 2.31 -0.12; Mo 2.70 0.00 -0.10; Mo -1.35 -2.34 -0.10; Si -0.63 1.09 -2.16; Mo 0.67 -1.17 -2.28"}}, {"site_under_the_outermost_atoms_Å": 2.3, "the_guest_lies": "beside or over the vacancy, rather than in it", "formation_energy_eV": {"rev-vdW-DF2": 1.35, "RPBE": 1.45, "BEEF-vdW": 1.47, "r²SCAN+rVV10": 1.63, "range": "0.28 eV, 19% of their mean size", "signs": "agree"}, "energy_over_that_at_4.5_Å_eV": {"rev-vdW-DF2": -0.46, "RPBE": -0.45, "BEEF-vdW": -0.46, "r²SCAN+rVV10": -0.36, "range": "0.10 eV, 23% of their mean size", "signs": "agree"}, "in_rev-vdW-DF2": {"move_off_the_site_Å": 0.87, "height_over_the_clean_face's_outermost_atoms_Å": -1.42, "nearest_neighbours_Å": {"Mo": [2.54, 2.68, 2.96, 2.96], "Si": [2.69, 2.69, 2.82, 2.82, 2.91, 3.0]}, "bader_charge_e": 1.24, "largest_move_of_a_film_atom_Å": 1.23, "it_and_its_neighbours_Å": "Zr 0.00 0.00 -1.42; Mo 0.98 -1.70 0.18; Mo -1.24 2.15 -2.42; Si -2.52 -0.24 -2.33; Si 1.47 2.07 -2.33; Si 2.24 0.68 0.15; Si -1.71 -1.60 0.15; Si 1.40 -2.42 -2.24; Mo 2.83 -0.26 -2.26; Mo -1.19 -2.58 -2.26; Si -0.77 1.34 1.14"}}, {"site_under_the_outermost_atoms_Å": 4.5, "the_guest_lies": "in the site", "formation_energy_eV": {"rev-vdW-DF2": 1.8, "RPBE": 1.9, "BEEF-vdW": 1.93, "r²SCAN+rVV10": 1.99, "range": "0.19 eV, 10% of their mean size", "signs": "agree"}, "in_rev-vdW-DF2": {"move_off_the_site_Å": 0.12, "height_over_the_clean_face's_outermost_atoms_Å": -4.44, "nearest_neighbours_Å": {"Mo": [2.68, 2.71, 2.72, 2.72, 2.8], "Si": [2.69, 2.69, 2.69, 2.71, 2.76, 3.17, 3.17, 3.25, 3.25]}, "bader_charge_e": 1.25, "largest_move_of_a_film_atom_Å": 0.19, "it_and_its_neighbours_Å": "Zr 0.00 0.00 -4.44; Mo -1.34 2.32 -4.54; Si 1.38 2.31 -4.53; Si 1.34 -2.33 -4.51; Si -2.69 -0.04 -4.53; Mo 0.72 -1.26 -2.15; Si -0.65 1.13 -2.07; Mo 2.72 -0.06 -4.53; Mo -1.31 -2.39 -4.53; Si -0.66 1.14 -6.86; Mo 0.70 -1.22 -6.87; Si 2.01 1.04 -2.22; Si -1.90 -1.22 -2.22; Si 1.98 1.06 -6.79; Si -1.91 -1.19 -6.79"}}], "doubts": ["Some of these results are doubtful; see the notes after them."], "notes_on_the_results": {"doubts": ["The state at 2.3 Å has one of the film's atoms 1.2 Å off its site, so its energy includes that rearrangement."]}, "run_times": ["rev-vdW-DF2 single points on a crystal at several volumes in VASP, 3 runs (2 to 3 atoms): 289 to 444 s each on 16 vCPUs (AMD EPYC, Intel Xeon).", "RPBE single points on a crystal at several volumes in VASP, 3 runs (2 to 3 atoms): 23 to 72 s each on 16 vCPUs (AMD EPYC, Intel Xeon).", "BEEF-vdW single points on a crystal at several volumes in VASP, 3 runs (2 to 3 atoms): 356 to 454 s each on 16 vCPUs (AMD EPYC, Intel Xeon).", "r²SCAN+rVV10 single points on a crystal at several volumes in VASP, 3 runs (2 to 3 atoms): 272 to 568 s each on 16 vCPUs (AMD EPYC).", "a search with the learned potential PET-MAD, 4 runs (54 atoms): 38 to 50 s each on 16 vCPUs (AMD EPYC).", "rev-vdW-DF2 relaxation of a slab in VASP, with the learned potential PET-MAD choosing the steps, 6 runs (54 atoms): 353 to 1,369 s each on 16 vCPUs (AMD EPYC, Intel Xeon).", "rev-vdW-DF2 single point on a slab in VASP, with Bader's charges by critic2, 4 runs (54 atoms): 416 to 674 s each on 16 vCPUs (AMD EPYC, Intel Xeon).", "RPBE, BEEF-vdW and r²SCAN+rVV10 single points on a slab in VASP, 4 runs (54 atoms): 1,928 to 2,745 s each on 16 vCPUs (AMD EPYC, Intel Xeon).", "rev-vdW-DF2 test for spin in VASP, 4 runs (54 atoms): 964 to 5,185 s each on 16 vCPUs (AMD EPYC)."]}